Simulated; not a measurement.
{"formula": "BaSrCa2Ni", "space_group": "P4/mmm", "property": "plasma frequency and Fermi velocity", "method": {"name": "r²SCAN", "program": "The DFT code and BoltzTraP2 26.3.1", "known_error": "In our tests on 28 metals, its plasma frequencies missed the measured ones by 13% in the median and were mostly too high, most of all in the magnets Fe and FeSn, at 1.7 and 2.6 times the measured."}, "notes": ["BoltzTraP2 interpolated the bands from 270 irreducible k-points. The sums over the Fermi surface are at 300 K, without spin–orbit coupling. The plasma frequency is Drude's, unscreened. All electrons are taken to have one mean free path λ, which isn't calculated. Correlations that make electrons heavier are left out."], "values": {"plasma_frequency_eV": 2.91, "rms_fermi_velocity_1e5_m_per_s": 4.34, "resistivity_times_mean_free_path_1e-16_ohm_m2": 26.5}, "structure": {"cell": {"a": 5.772, "c": 6.021}, "sites": [["Ba", "1a", 0, 0, 0], ["Sr", "1c", 0.5, 0.5, 0], ["Ca", "2e", 0, 0.5, 0.5], ["Ni", "1b", 0, 0, 0.5]], "relaxed_in": "r²SCAN", "starting_structure": "a calculated one from the Alexandria database"}, "ground_state": {"method": "r²SCAN", "program": "dft", "energy_above_hull_meV_per_atom": 88, "magnetic_order": "none"}, "notes_on_the_results": {"notes": ["On their own k-mesh, these sums have 0.69 states per eV and atom at the Fermi level.", "The resistivity times λ is 27.0 × 10⁻¹⁶ Ω m² in the ab plane and 25.5 along c, with a harmonic mean of 26.5."]}, "run_times": {"this_property": ["r²SCAN single point with band energies, 2 runs (5 atoms, 250 k-points): 14 s (bands at 48 k-points) and 21 s (bands at 112 k-points) on 4 vCPUs (Intel Xeon).", "r²SCAN single point with band energies, 3 runs (5 atoms, 250 k-points): from 6 s (bands at 270 k-points) to 9 s (bands at 320 k-points) on 16 vCPUs (Intel Xeon), summing to 24 s.", "BoltzTraP2, band interpolation and Boltzmann transport, 3 runs (5 atoms, 4 bands): from 2 s (48 irreducible k-points) to 3 s (270 irreducible k-points) on 4 vCPUs (AMD EPYC), summing to 7 s.", "Together these used 9.2 vCPU-minutes."]}}